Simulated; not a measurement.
{"formula": "La8Cu2Al", "space_group": "C2/m", "property": "optical response and colour of a metal", "method": {"name": "r²SCAN", "program": "dft", "known_error": "In our tests on 21 metals, its reflectance near 633 nm missed the measured one by 4 percentage points in the median, but by 19 to 28 in copper, TiN and AuAl₂, and in an earlier test by 38 in VN."}, "notes": ["The spectrum is that of independent particles, without local fields or spin–orbit coupling. The free electrons' damping isn't calculated, but taken as 0.1 eV. The transitions between bands are smeared by 0.1 eV, and their lifetimes, which would smooth peaks and dips, are left out.", "A reflectance is a flat surface's at normal incidence, and the colour is that of its mirror reflection in daylight. They and ε are means over polarisations. The film is free-standing and has that mean ε, and the sunlight is AM1.5G. The sphere is far smaller than the wavelength, and a value for a range is a mean over photon energy.", "r²SCAN misplaces the f levels of La, so the transitions from or to them are unreliable.", "The lowest plasmon is taken as the first energy at which ε₁ rises through zero with an ε₂ under 2, or under 5 if that zero is sharp. The strongest peak of energy loss can lie far higher. Over 8 eV ε₁ often grazes zero, so the plasmon can be many eV wide, and another zero could have counted. Its energy hasn't been tested against measurement."], "caution": "The crystal's structure or ground state is in some doubt; see the notes after the results.", "structure": {"cell": {"a": 18.598, "b": 5.163, "c": 7.515, "beta": 112.53}, "sites": [["La", "4i", 0.088, 0, 0.4709], ["La", "4i", 0.1775, 0, 0.9975], ["La", "4i", 0.3105, 0, 0.6735], ["La", "4i", 0.4718, 0, 0.2304], ["Cu", "4i", 0.325, 0, 0.3024], ["Al", "2a", 0, 0, 0]], "relaxed_in": "r²SCAN", "starting_structure": "a calculated one from the Alexandria database"}, "values": {"unscreened_plasma_energy_of_free_electrons_eV": 2.64, "least_unscreened_plasma_energy_over_polarisations_eV": 2.35, "polarisation_of_plasmon_and_onset": "in the direction in which the crystal conducts best", "lowest_plasmon_eV": 10.83, "interband_onset_eV": null, "reflectance_percent": {"450 nm": 64, "550 nm": 67, "633 nm": 67, "650 nm": 67}, "permittivity_at_633_nm": {"ε1": -12, "ε2": 24}, "interband_ε2": {"0.5 eV": 100, "0.75 eV": 71, "1 eV": 52, "1.25 eV": 42, "1.5 eV": 34, "2 eV": 23, "3 eV": 8.8, "5 eV": 4.5}, "plasmonic_quality_−ε1/ε2_at_633_nm": 0.49, "colour_CIELAB": {"L*": 85, "a*": -2, "b*": 2, "C*": 3}, "sunlight_absorbed_by_an_opaque_piece_percent": 33, "daylight_through_a_10_nm_film_percent": 21, "width_of_hyperbolic_range_eV": 0.0, "absorption_of_a_small_sphere_in_water_um2_per_um3": {"400 to 700 nm": 17, "700 to 1350 nm": 3.7}, "mean_interband_ε2_from_800_to_2500_nm": 57}, "ground_state": {"method": "r²SCAN", "program": "dft", "energy_above_hull_meV_per_atom": 24, "magnetic_order": "none"}, "notes_on_the_results": {"notes": ["The free electrons' plasma energy is 2.64 eV (2.9 along b, 2.6 at 40° from a and 2.3 at 17° from c). The plasmon is given for light polarised in the direction in which the crystal conducts best. That polarisation's ε₁ first rises through zero at 0.36 eV, but with an ε₂ of 109 that is too damped to count as a plasmon. The lowest zero that is sharp, or has little loss, is the plasmon at 10.83 eV.", "For light polarised in the direction in which the crystal conducts best, the ε₂ of the transitions between bands is already over 1 at 0.3 eV, the lowest energy that is looked at, so no onset is given. A clear window, in which it stays under 1 just above the plasmon, is looked for only where the plasmon lies under 5 eV.", "At 633 nm, depending on the polarisation, the reflectance runs from 64 to 69%, a contrast of 5 points.", "The absorption of a small sphere of it in water has no strong, clear peak between 0.5 and 5 eV, but rises to 117 μm² per μm³ by 5 eV. The sphere's plasmon needs ε₁ near −3.5 and a small ε₂.", "From 0.3 eV, the lowest energy that is looked at, to 0.82 eV, ε₁ is negative for one polarisation and positive for another. But to count as hyperbolic it has to be larger in size than ε₂ in both, and no such range is 0.05 eV wide. Within that stretch it comes nearest at 0.30 eV, where ε is −19 + 154i at 42° from a and 41 + 155i at 20° from c.", "The remaining notes are on the crystal's structure and ground state.", "The crystal's relaxation moved far from the starting structure."]}, "run_times": {"this_property": ["r²SCAN single point with independent-particle optics (11 atoms, 200 k-points, 100-point k-mesh for the optics, 253 bands, k·p interpolation between the k-points): 59 s on 16 vCPUs (AMD EPYC)."]}}